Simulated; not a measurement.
{"material": "amorphous Zr₅₄Ca₄₆", "nominal_atomic_percent": {"Ca": 46.0, "Zr": 54.0}, "how_its_cells_were_made": "The learned potential PET-MAD-S 1.6 cooled 6 melts of about 100 atoms (starting temperature 2100 to 2300 K) at 23 to 26 K/ps, with its pressure corrected to DFT's, to 45% of their starting temperature, and then to 300 K in a few ps. VASP, in r²SCAN at one k-point, without spin, then relaxed each glass's atoms and volume at 0 K. So fast a quench leaves more disorder than a real glass has, and the composition may really crystallise or unmix.", "caution": "Some of these results are doubtful; see the notes after them.", "cells": 6, "density": {"method": "The volume that VASP's r²SCAN gave after the learned potential's quench.", "known_error": "Against 31 measured amorphous metals it was 3% high on average, and its root-mean-square error in a change was 9%.", "g_per_cm3": 3.51}, "resistivity": {"method": "Calculated by the Kubo–Greenwood formula, in r²SCAN without spin, by our plane-wave PAW DFT code, at 500 eV on a shifted 3×3×3 mesh. The formula's delta function is broadened to a half-width of 0.1 eV at 1/e of its height. The cells' conductivities are averaged over the axes and then over the cells. The structure is VASP's relaxed one, with no thermal motion, so the temperature enters only by the Fermi function. Spin–orbit coupling, localisation beyond the cell, and a real sample's impurities, voids and surfaces are left out.", "known_error": "It narrowly missed our bar on 93 measured amorphous metals with under 40% of Mn, Fe and Co. It was about 10% low on average, and the root-mean-square error of the logarithm was 26% (32% among films), against 53% for one constant. By a split made afterwards, the 71 that are based on transition metals give 21% against 28%, with 83% of clearly different pairs in the right order, where our bar is 85%. All ten that measure over 300 µΩ cm came out at 0.4 to 0.7 of that. Only one of the 93 held nitrogen, and none was a boride or phosphide of an early transition metal.", "numerical_tests": "In tests on other cells, a 4×4×4 mesh moved seven resistivities by −2 to +7%. In PBEsol, 200 atoms moved three glasses' by about 1%, and raised a better conductor's by 19%. Our own sum on VASP's matrix elements agreed within 3% in three cells, in r²SCAN and PBEsol.", "at_300_k_microohm_cm": 169.0, "its_standard_error_over_the_cells": 4.0, "by_cell_microohm_cm": {"1": 177.0, "2": 163.0, "3": 165.0, "4": 184.0, "5": 164.0, "6": 161.0}, "at_other_broadenings_microohm_cm": {"0.05 eV": 170.0, "0.2 eV": 167.0, "0.4 eV": 174.0}, "notes_on_the_results": {"cautions": ["Among the checked alloys that were calculated at 100 to 200 µΩ cm, one constant did as well as this method (22%), so a small difference from another such alloy may not be real."]}}, "thermal_conductivity": {"method": "The electrons' part is from the same Kubo–Greenwood sums, in r²SCAN without spin, by our plane-wave PAW DFT code. The vibrations' part is by the harmonic theory of Allen and Feldman, in r²SCAN without spin, by our plane-wave PAW DFT code. That relaxed the atoms of cells 1 and 2 again, and found the force constants by perturbation theory, at 500 eV and Γ with the levels smeared by 0.2 eV. They were interpolated to 4×4×4 wavevectors, and the theory's delta function was given a standard deviation of 0.4 to 0.41 meV. The structure is frozen at every temperature. Anharmonicity and the long free paths of sound waves are left out.", "known_error": "It failed our check on 17 totals from laboratories, with a root-mean-square error of the logarithm of 44%, against 42% for a guess from one resistivity for all. Without one paper's three Fe–Sn films, whose values are indirect, those are 27 and 39%. By a split made afterwards, the seven non-magnetic ones, all bulk glasses of Zr or Pd, give 9 and 15%, but are too few to judge by. The electrons' part has the resistivity's error. In five non-magnetic glasses the vibrations' part was 0.4 to 0.8 of what the measured total leaves after the Wiedemann–Franz law. Only room temperature was compared.", "cautions": ["Some of these results are doubtful; see the notes after them."], "total_at_300_k_w_per_m_k": 4.77, "electrons_part_at_300_k_w_per_m_k": 4.34, "their_lorenz_number_v2_per_k2": 2.44e-08, "vibrations_part_at_300_k_w_per_m_k": 0.43, "total_by_temperature_w_per_m_k": {"100 K": 1.81, "150 K": 2.57, "200 K": 3.3, "250 K": 4.03, "300 K": 4.77, "400 K": 6.25, "500 K": 7.75, "600 K": 9.26}, "notes_on_the_results": {"cautions": ["In cell 2, some interpolated modes away from Γ are imaginary, and are left out."]}}, "thermopower": {"method": "The same Kubo–Greenwood sums, in r²SCAN without spin, by our plane-wave PAW DFT code.", "known_error": "It isn't converged in the mesh or the broadening, and halving or doubling that flipped its sign in about a third of 270 alloys. In three papers' nine glasses, eight of them based on Ca or Ga, its sign was right, and its root-mean-square error was 4 µV/K, against 6 for guessing zero. It didn't follow their changes with composition.", "at_300_k_microvolt_per_k": 0.9, "its_standard_error_over_the_cells": 0.9, "at_other_broadenings_microvolt_per_k": {"0.05 eV": 1.1, "0.2 eV": 0.6}}, "density_of_states": {"method": "Our sums over the same levels, in r²SCAN without spin, by our plane-wave PAW DFT code, each broadened by exp(−x²/s²) with s = 0.15 eV, and counting both spins.", "known_error": "It wasn't checked against measurements. A measured Sommerfeld coefficient is larger than the bare one, by the electrons' coupling to vibrations and spins.", "at_the_fermi_level_per_ev_and_atom": 1.1, "bare_sommerfeld_coefficient_mj_per_k2_and_mole_of_atoms": 2.7, "by_depth_below_the_fermi_level_per_ev_and_atom": {"0.5 eV": 1.21, "1 eV": 1.06, "1.5 eV": 0.96, "2 eV": 0.93, "2.5 eV": 0.68, "3 eV": 0.31, "3.5 eV": 0.18, "4 eV": 0.11, "4.5 eV": 0.06, "5 eV": 0.05, "5.5 eV": 0.0, "6 eV": 0.0, "6.5 eV": 0.0, "7 eV": 0.0, "7.5 eV": 0.0, "8 eV": 0.0}}, "thermodynamics": {"method": "Our harmonic sums over the modes of cells 1 and 2, in r²SCAN without spin, by our plane-wave PAW DFT code, at constant volume and with no part for electrons or spins.", "known_error": "They weren't checked against measurements. They leave out anharmonicity, expansion, the glass transition and the configurational entropy.", "heat_capacity_j_per_g_k": {"100 K": 0.282, "150 K": 0.325, "200 K": 0.343, "250 K": 0.352, "300 K": 0.356, "400 K": 0.362, "500 K": 0.364, "600 K": 0.365}, "vibrational_entropy_at_300_k_j_per_k_and_mole_of_atoms": 41.5, "zero_point_energy_mev_per_atom": 22.6}, "notes_on_the_results": {"caution": ["Some or all of this alloy's cells have partly unmixed, into domains about as wide as a cell. So the values can depend on the cell's size, and needn't be a uniform glass's."]}, "run_times": ["r²SCAN ground state and Kubo–Greenwood sums in our DFT code, 6 runs (100 atoms): 507 to 650 s each on 16 vCPUs (AMD EPYC).", "r²SCAN relaxation, perturbation theory and Allen–Feldman sums in our DFT code, 2 runs (100 atoms): 4,792 to 5,159 s each on 16 vCPUs (AMD EPYC)."]}